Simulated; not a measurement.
{"property": "binding of a point defect to a dislocation", "host": "InP", "host_structure": "zinc-blende", "dislocation": "90° Shockley partial", "burgers_vector": "1/6⟨112⟩, 2.41 Å long", "line": "⟨110⟩", "glide_plane": "{111}", "core": "P core", "form": "glide set, with the double-period reconstruction", "defect": "Ga in place of In", "series": ["Substitutes for In, and its vacancy, at the 90° Shockley partial (P core; double period) in InP, by defect", "Ga in place of In at the dislocations of InP, by dislocation"], "definition": "The defect's energy in the perfect crystal less that at its best place found at the core, each over the same cell without it, so that a positive value means attraction. The defect is defined by the atoms added and removed, and may take any shape. The main value has the Fermi level at the middle of each method's own gap, and on each side the charge that HSE06 makes stable there, among those found. The cores' own bands keep their filling.", "cell": "A periodic cell of 576 atoms, 16.7 Å long along the line, has two straight dislocations of opposite sign, joined by a ribbon of intrinsic stacking fault. Each lies 20 Å from the nearest other, and the cell was strained to cancel its mean stress, except along the line. The two cores are chemically unlike, and can carry opposite charges, which shifts each one's electrostatic potential. One dislocation takes the defect.", "method": "Plane-wave PAW DFT in our DFT code, at 0 K, with no vibrations or spin–orbit coupling. Every run has a cutoff of 330 eV (the middle of its fade, and below the program's default for many elements) and Gaussian smearing of 0.01 eV. r²SCAN relaxed the structures, at its own lattice. The values in HSE06 and a dielectric-dependent r²SCAN hybrid (10.3% exact exchange, which is 1/ε∞ in r²SCAN) are single points on those. Each supercell's energy follows our DFT code's search for lower electronic states, magnetic ones included. The reference is a perfect supercell of 576 atoms with the same length along the line. Forces are under 0.02 eV/Å, at the k-point (¼, ¼, ¼). Charged cells have Kumagai and Oba's correction, with r²SCAN's static permittivity (a mean of 12.7), and the two cells are aligned by the potential at the atoms farthest from the cores. A charge counts only where our own test finds its carriers bound to the defect, and not spread through the cell or along a core. A carrier that only a hybrid's own relaxation would trap is missed.", "search": "At the core the learned potential PET-MAD made 65 relaxations, from unlike sites and from random leaps. At each charge of the main search another learned potential relaxed 45 starts. DFT relaxed 17 structures: the lowest of those and some sites picked for their strain or bonding, and at other charges its own lowest and some with a bond opened. The perfect crystal was searched likewise, with 3 in DFT.", "known_errors": "This kind of calculation missed its small check against measurements. In Si, r²SCAN binds neutral O 44% and neutral B 90% more strongly than measured, and neutral Au 53% more weakly, though measurements average over sites. A weaker check of sites, mostly against images of nitride alloys, passed with 9 of 10: in eight cases in GaN, AlN and diamond (four from one experiment) r²SCAN puts the solute on the observed side of the core, as its size alone would, and in GaN it picks the dislocation that gathers more Al, but not the one that gathers more Mg. Binding energies in other hosts, and the charge levels, are unchecked. In 15 repeats, a cell with 1.8 times the atoms changed r²SCAN's binding by 0.025 eV (3%) on average, and by up to 0.08 eV (20%) for a charged dopant in GaAs. In 5, a longer line changed it by 0.016 eV (1%) on average. In 29 random cases, two searches from different seeds, one twice as wide and neither with exchanges of atoms, gave main values within 0.05 eV in 25. For a vacancy and an interstitial in SiC they differed by 0.6 and 0.7 eV (19 and 66%). In 6 cases the energy at some charge differed by over 0.1 eV, so the other charges and the levels are less sure. On 67 bindings in 14 semiconductors, r²SCAN in VASP differed by 0.024 eV (2%) on average, and at most by 0.18 eV (43%), for Cu in InP. That leaves out five in which VASP ended in another spin state, and those in which it gave no value. In 58 tests of r²SCAN, PBEsol and RPBE on small cells, these settings gave forces within 0.5% of those at 600 eV with the default cores.", "charge": {"at_the_core": 0, "in_the_perfect_crystal": 0}, "binding_energy_eV": {"r²SCAN": 0.19, "HSE06": 0.19, "dielectric-dependent r²SCAN hybrid": 0.19}, "agreement": "All find attraction. They span 0.00 eV, or 0% of their mean size.", "by_charge": {"+2": {"r²SCAN at the core": "changes the other dislocation's bonds, probably by passing carriers to it", "r²SCAN in the perfect crystal": "leaves holes in a band"}, "0": {"r²SCAN at the core": "4 P at 2.37–2.38 Å, 0.0 μB", "r²SCAN in the perfect crystal": "4 P at 2.40–2.41 Å, 0.0 μB", "binding_eV": {"r²SCAN": 0.19, "HSE06": 0.19}}, "−1": {"r²SCAN at the core": "4 P at 2.36–2.39 Å, 1.0 μB, but not stable while the clean core is neutral, so the core itself may hold these carriers", "r²SCAN in the perfect crystal": "not calculated"}, "−2": {"r²SCAN at the core": "4 P at 2.36–2.39 Å, 0.0 μB, but not stable while the clean core is neutral, so the core itself may hold these carriers", "r²SCAN in the perfect crystal": "leaves electrons in a band"}}, "charge_levels": {"about": "Transitions between the charges that count, in eV above the perfect crystal's valence edge, so with no shallow, hydrogen-like ones. HSE06 has only the charges that r²SCAN makes stable in or near its gap, at the core or in the crystal. The core's are given only within the window in which the clean core stays neutral, as judged by the clean array's bands and by opening a bond to trap two carriers. Here it's narrowed by a deeper trap, which separate runs found by relaxing a guest's charged form without the guest.", "r²SCAN": {"crystal's_gap": 1.03, "in_the_perfect_crystal": "none found", "window": [0.49, 0.97], "at_the_core": "none found", "binding_eV_with_the_Fermi_level_at_the_window's_ends": [0.19, 0.19]}, "HSE06": {"crystal's_gap": 1.36, "in_the_perfect_crystal": "none found", "window": [0.55, 1.23], "at_the_core": "none found", "binding_eV_with_the_Fermi_level_at_the_window's_ends": [0.19, 0.19]}}, "by_place": {"about": "r²SCAN's binding at each unlike place that it relaxed, with the charge 0 there and in the perfect crystal.", "columns": ["x from the core's middle (Å)", "y", "the clean site's volume (% over the crystal's)", "nearest atoms", "binding (eV)"], "rows": [[-2.3, -6.1, -3.4, "4 P at 2.37–2.38 Å", 0.19], [-3.4, -2.6, -3.3, "4 P at 2.35–2.43 Å", 0.17], [3.5, -2.6, -1.7, "4 P at 2.35–2.44 Å", 0.13], [-11.9, -9.3, 0.0, "4 P at 2.40–2.41 Å", 0.0, "between the dislocations"], [-0.6, 0.9, 4.4, "4 P at 2.39–2.57 Å", -0.18], [4.1, 0.9, 6.3, "4 P at 2.36–2.61 Å", -0.24]]}, "structures_in_r²SCAN": {"about": "Of the main states. Atoms are given in Å from the guest, with z along the line, and at the core y normal to {111}. The crystal's nearest neighbours are 2.56 Å apart. A Löwdin charge depends on its basis, and suits only a comparison of the two places.", "clean_core": {"period_ang": 8.35, "in_8.35_ang_of_line": {"rings_of_3_4_5_or_7_atoms": {"5": 4, "7": 8}, "atoms_without_their_four_usual_neighbours": {"P bonded to 3 In and 1 P": 4}}, "shortest_and_longest_bonds_ang": {"In–P": [2.49, 2.71], "P–P": [2.24, 2.24]}, "least_and_greatest_bond_angle_deg": [92, 133]}, "at_the_core": {"ang_from_the_core's_middle": 6.5, "side": "the extra half-plane's (compressed)", "clean_site's_Voronoi_volume_percent_over_the_crystal's": -3.4, "clean_site's_neighbours": {"P": 4}, "electron's_potential_energy_at_the_clean_site_over_the_far_atoms'_eV": -0.03, "nearest_atoms": "4 P at 2.37–2.38 Å", "ang_off_its_site": 0.03, "host_atoms_that_moved_over_0.3_bonds": 0, "Lowdin_charge_e": 0.15, "moment_added_to_the_cell_muB": 0.0, "atoms": ["Ga 0.00 0.00 0.00", "P -0.01 2.37 -0.01", "P -2.26 -0.72 -0.01", "P 1.11 -0.75 -1.96", "P 1.11 -0.72 1.98", "In 3.52 0.02 -1.94", "In -2.38 -3.27 -0.02", "In 1.18 -3.27 2.07", "In -3.51 0.11 2.05", "In -3.49 0.14 -2.08", "In 1.18 -3.29 -2.07", "In 2.25 3.40 0.30", "In -1.07 3.39 2.04", "In 0.04 0.13 -4.12", "In 3.53 0.03 2.15", "In 0.04 0.13 4.14", "In -1.02 3.48 -2.07"]}, "in_the_perfect_crystal": {"nearest_atoms": "4 P at 2.40–2.41 Å", "ang_off_its_site": 0.0, "host_atoms_that_moved_over_0.3_bonds": 0, "Lowdin_charge_e": 0.15, "moment_added_to_the_cell_muB": 0.0, "relaxation_volume_from_the_cell's_pressure_ang3": -12.1, "atoms": ["Ga 0.00 0.00 0.00", "P 0.00 2.40 0.00", "P -2.27 -0.80 0.00", "P 1.13 -0.80 1.97", "P 1.13 -0.80 -1.97", "In 3.57 0.00 2.06", "In -1.19 3.37 2.07", "In 1.19 -3.37 2.06", "In -1.19 3.37 -2.07", "In -3.57 0.00 2.07", "In 3.57 0.00 -2.06", "In 2.38 3.37 0.00", "In 1.19 -3.37 -2.06", "In -3.57 0.00 -2.07", "In -2.38 -3.37 0.00", "In 0.00 0.00 4.14", "In 0.00 0.00 -4.14"]}}, "run_times": ["r²SCAN relaxation of the host alone in the dipole's cell, with a search for lower electronic states, in our DFT code (576 atoms): 53 s on one H100.", "a search of a defect's sites and shapes, with the learned potential PET-MAD, 2 runs (576 atoms): 143 to 218 s each on 16 vCPUs (AMD EPYC, Intel Xeon).", "r²SCAN relaxation of the defect in the dipole's cell, with a search for lower electronic states, in our DFT code, 17 runs (576 atoms): 49 to 753 s each on one H100.", "relaxations with a learned potential, and not DFT, 7 runs (576 atoms): 3 to 10 s each on one shared H100.", "HSE06 single point of the defect in the dipole's cell, with a search for lower electronic states, in our DFT code, 2 runs (576 atoms): 125 to 129 s each on one H100.", "HSE06 single point of the host alone in the dipole's cell, with a search for lower electronic states, in our DFT code (576 atoms): 114 s on one H100.", "r²SCAN relaxation of carriers that the clean core traps, in the dipole's cell, with a search for lower electronic states, in our DFT code (576 atoms): 789 s on one H100.", "r²SCAN relaxation of carriers that the clean core traps, in the dipole's cell, with a search for lower electronic states, in our DFT code (576 atoms): 63 s on one H200.", "HSE06 single point of carriers that the clean core traps, in the dipole's cell, with a search for lower electronic states, in our DFT code (576 atoms): 121 s on one H100.", "dielectric-dependent r²SCAN hybrid single point of the defect in the dipole's cell, with a search for lower electronic states, in our DFT code (576 atoms): 155 s on one H100.", "dielectric-dependent r²SCAN hybrid single point of the host alone in the dipole's cell, with a search for lower electronic states, in our DFT code (576 atoms): 139 s on one H200.", "r²SCAN relaxation of the host alone in the perfect supercell, with a search for lower electronic states, in our DFT code (576 atoms): 46 s on one H100.", "r²SCAN relaxation of the defect in the perfect supercell, with a search for lower electronic states, in our DFT code, 3 runs (576 atoms): 48 to 62 s each on one H100.", "HSE06 single point of the defect in the perfect supercell, with a search for lower electronic states, in our DFT code (576 atoms): 122 s on one H100.", "HSE06 single point of the host alone in the perfect supercell, with a search for lower electronic states, in our DFT code (576 atoms): 111 s on one H200.", "dielectric-dependent r²SCAN hybrid single point of the defect in the perfect supercell, with a search for lower electronic states, in our DFT code (576 atoms): 165 s on one H100.", "dielectric-dependent r²SCAN hybrid single point of the host alone in the perfect supercell, with a search for lower electronic states, in our DFT code (576 atoms): 148 s on one H200."]}